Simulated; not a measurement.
{"formula": "Sr3NI3", "space_group": "C2/m", "property": "Bader charges", "method": {"name": "r²SCAN+rVV10, with Bader's analysis of the density", "program": "our DFT code", "known_error": "In our tests on over 100 crystals, our DFT code's and VASP's mean charges of an element differed by 0.01 e in the median, and by about 0.3 e at most, in perchlorates, where our DFT code's match a calculation with all the electrons."}, "notes": ["A Bader charge is not an oxidation state: in a salt it's usually smaller, and in an alloy it also counts how the atoms share the space.", "Our own script averages the atoms' charges, and gives any maximum of the density on a bond between two like atoms of a non-metal or metalloid to those atoms.", "The values leave out spin–orbit coupling.", "The remaining notes are on the crystal's structure and ground state.", "The gap in r²SCAN+rVV10 is typically 20 to 30% too narrow, by our tests."], "structure": {"cell": {"a": 9.1, "b": 13.734, "c": 8.146, "beta": 103.39}, "sites": [["Sr", "4i", 0.0937, 0, 0.3435], ["Sr", "8j", 0.209, 0.3641, 0.2303], ["N", "4i", 0.1691, 0, 0.6465], ["I", "4g", 0, 0.1753, 0], ["I", "4h", 0, 0.2648, 0.5], ["I", "4i", 0.3801, 0, 0.1547]], "relaxed_in": "r²SCAN+rVV10", "starting_structure": "a calculated one from the Open Quantum Materials Database"}, "values": {"mean_charges_e": {"Sr": 1.47, "N": -1.93, "I": -0.83}, "mean_basin_volumes_Å3": {"Sr": 21.5, "N": 24.0, "I": 53.1}}, "ground_state": {"method": "r²SCAN+rVV10", "program": "our DFT code", "energy_above_hull_meV_per_atom": 2, "magnetic_order": "none"}, "run_times": {"this_property": ["Our DFT code, r²SCAN+rVV10 single point with Bader charges (14 atoms, 96 k-points): 11 s on 16 vCPUs (AMD EPYC)."]}}